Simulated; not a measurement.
{"series": "Guests put into the same voids of amorphous Ni₆₀Nb₄₀, in which only the guest changes", "guest": "Bi", "host": "amorphous Ni₆₀Nb₄₀", "what": "One extra Bi atom, put in turn into each cell's roomiest void and the roomiest that lies 4.5 Å or more from that, and the lowest way that was found out of the place in which it comes to rest. That can be the site of a host atom, which it has pushed away. These are single hops, often uphill or with neighbours moving too, and not a path across the film.", "method": "Plane-wave PAW DFT in our DFT code, in neutral cells at the host's own lattice, with a Gaussian smearing of 0.1 eV and no vibrational terms. r²SCAN relaxed the atoms to about 0.025 eV/Å, and ran climbing-image elastic bands to 0.06, at the one k-point (¼, ¼, ¼) and without the program's default test that a top has only one unstable direction. Its energies are single points with a search for lower electronic states, on a shifted 2×2×2 mesh, with a smooth cutoff centred on 510 eV, and are extrapolated to no smearing. PBEsol and RPBE have the same structures, scaled to the host's volume in that functional, with no relaxation or search of their own, so a very low barrier can come out negative. They start from r²SCAN's state, or for a foreign guest from V to Ni afresh, with a moment on it.", "search": "The learned potential PET-MAD-S 1.6 let the guest fall, up to six times, to any lower state that it found within 2 Å or behind a barrier under 0.3 eV. It then pulled it in up to 16 directions until it rested in a well 2 Å or more away, and relaxed up to six of those paths. r²SCAN ran up to four of the lowest. From r²SCAN's start, another learned potential then made bands to up to 32 points around the guest, and r²SCAN ran up to three of the lowest. Where r²SCAN met a lower start, both searches proposed again from there, for up to six rounds in all. r²SCAN's lowest band from the last start that moves the guest 1.8 Å or more is given, with any that ends in a well preferred. In 1 of the voids a like guest's result pointed to a much lower path or site, so its path, or its whole structure with this guest in its place, was tried too, with more rounds from any lower start. ", "definitions": "The solution energy is the cell's with the guest, less the host's and that of an atom of the guest's element. Where the host relaxed to a lower state once the guest was taken out, that state is the reference (host_settled_by_eV). The barrier is the path's top over its start, and the top over the element is the sum of those two. Any settling of the glass along the path counts in its top and end. An element's reference is its crystal, relaxed in each functional: rhombohedral Bi. A rate is (kT/h) exp(−barrier/kT), with that prefactor assumed, for a guest that is already at the start. It ignores the hop back, and so is no rate of diffusion. Neighbours lie within 0.45 Å of the sum of the two covalent radii. Charges and volumes are Bader's, and are null where the program warned of unstable basins at or beside the guest, and for Be, whose charges proved erratic. Moments are Hirshfeld's, and in a host that is otherwise no magnet a small one on the cell alone may be an artefact. atoms_near lists those within 3.6 Å of the guest, by their x, y and z from it in Å. band is at the one k-point, and gives each image's distance of the guest from its start in Å, and its energy in eV. Of the other bands, an unfinished one was usually stopped as too high, so its top is no saddle, and one to no well ends under 0.05 eV below its top. band's_warnings are the program's own codes. estimated_change_at_a_relaxed_volume_eV comes from the pressures and the bulk modulus, and isn't included in any value.", "lab_check": "This missed its check. In 16 scored cases in glasses of metals alone, the main method's mean barrier was on average 48% from the measured activation energy of diffusion (Hahn et al., 1987; Dörner and Mehrer, 1991; Sharma et al., 1994; Faupel et al., 2003; Rigoni et al., 2024), and too low in all, where our mark was 20%. So these single hops' barriers and rates shouldn't be taken for those of long-range diffusion. Changes between guests in one glass were off by a mean of 0.18 eV, or 65% of their measured size, and 8 of the 8 over 0.3 eV had the right sign. Ag's mean barrier in CuZr was 32% over a doubtful measurement that we had set aside beforehand. No solution energy was checked.", "known_errors": "Sites differ, so in nitrides and carbides a case's mean solution energy has a standard error of about 0.24 eV (34% of its typical size), and its mean barrier one of 0.23 eV (18%). In other hosts those are 0.16 eV (26%) and 0.18 eV (16%). A missed path leaves a barrier too high, and a missed site leaves a solution energy too high and usually its barrier too low. A settling of the glass that no run exposed counts as binding, and leaves a solution energy too low. The later rounds of the search lowered the first round's top by over 0.1 eV in 161 of 791 voids. In 5% of hops the motion across the top is chiefly the host's, so the barrier of the guest's own step may differ. In 15 cases, a search twice as hard from another seed moved 90 solution energies by a mean of 0.24 eV (31% of their mean size): 22 down and 14 up by over 0.1 eV, and at worst by 2.0. It moved 88 barriers by a mean of 0.29 eV (22% of their mean size): 22 down and 24 up by over 0.1 eV, and at worst by 2.5. It moved those 15 cases' mean barriers by a mean of 0.16 eV (12% of their mean size). Going from the one k-point to the mesh moved 1309 barriers of voids and vacancies by a mean of 0.05 eV (5% of their mean size), and a 3×3×3 mesh then moved 16 voids' barriers by a mean of 0.02 eV (1% of their mean size). VASP's r²SCAN, on the same structures, differed from 23 barriers by a mean of 0.005 eV (0.5% of their mean size). The test of a top's order left 13 voids' barriers unchanged, 12 of them in metallic glasses. Three more, in trial cells of nitrides, gave no comparison, as the repeat found a lower start. No larger cell was tried.", "the_host": {"cells": "3 periodic cells with no surface, chosen from four or five for a low energy and no strong Bragg peak, though so small a cell can be partly ordered or demixed. Learned potentials quenched them from the melt (NEP89, under 1 GPa, at about 1, 2 and 6 K/ps). The learned PET-MAD-S 1.6 annealed each briefly and kept whichever of 580 or more local disturbances, swaps of unlike atoms among them, lowered it, and r²SCAN relaxed it to about zero stress. Such a glass can still settle further, and a deposited film can be more porous, less pure or crystalline.", "atoms_in_a_cell": {"Nb": 40, "Ni": 60}, "in_r²SCAN_without_spin": {"density_g_cm3": 8.9, "one_cell's_rough_bulk_modulus_GPa": 210, "states_at_the_Fermi_level_per_eV_and_atom": 0.9, "mean_Bader_charges_e": {"Nb": 0.94, "Ni": -0.62}}}, "over_the_voids": {"solution_energy_eV": {"count": 6, "mean": {"r²SCAN": 2.02, "PBEsol": 1.87, "RPBE": 1.93}, "r²SCAN's_range": [0.94, 3.17], "r²SCAN's_standard_error": 0.3, "methods'_agreement_beyond_0.05_eV": {"on_each_member's_sign": {"agree": 6, "disagree": 0}, "on_each_pair's_order": {"agree": 15, "disagree": 0}}}, "barrier_eV": {"count": 6, "mean": {"r²SCAN": 1.32, "PBEsol": 1.41, "RPBE": 1.27}, "r²SCAN's_range": [0.58, 1.98], "r²SCAN's_standard_error": 0.24, "methods'_agreement_beyond_0.05_eV": {"on_each_member's_sign": {"agree": 6, "disagree": 0}, "on_each_pair's_order": {"agree": 12, "disagree": 0, "too_close_to_tell": 3}}}, "top_over_the_element_eV": {"count": 6, "mean": {"r²SCAN": 3.35, "PBEsol": 3.28, "RPBE": 3.2}, "r²SCAN's_range": [2.62], "r²SCAN's_standard_error": 0.23, "methods'_agreement_beyond_0.05_eV": {"on_each_member's_sign": {"agree": 6, "disagree": 0}, "on_each_pair's_order": {"agree": 13, "disagree": 0, "too_close_to_tell": 2}}}}, "voids": [{"cell": 1, "took_the_site_of_a_host_atom": "Ni", "solution_energy_eV": {"PBEsol": 1.96, "RPBE": 2.02}, "barrier_eV": {"PBEsol": 2.0, "RPBE": 1.73}, "top_over_the_element_eV": {"PBEsol": 3.95, "RPBE": 3.74}, "end_over_start_eV": {"PBEsol": 1.27, "RPBE": 1.08}, "log10_of_the_hop's_rate_per_s": {"100 °C": {"r²SCAN": -13.7, "PBEsol": -14.1, "RPBE": -10.5, "spread": 3.6}, "400 °C": {"r²SCAN": -1.6, "PBEsol": -1.8, "RPBE": 0.2, "spread": 2.0}}, "in_r²SCAN": {"start's_distance_from_the_void_Å": 1.4, "at_the_start": {"neighbours": {"Nb": {"count": 8, "shortest_Å": 2.8, "mean_Å": 2.97}, "Ni": {"count": 4, "shortest_Å": 2.6, "mean_Å": 2.67}}, "charge_e": -0.49, "volume_Å³": 21.4, "moment_μB": 0.0, "atoms_near": "Ni 0.12 -2.43 -0.92; Ni 2.32 0.50 1.23; Ni 1.42 1.13 -2.01; Ni -1.56 -0.20 2.21; Nb 1.10 2.58 -0.04; Nb -2.52 -1.22 -0.44; Nb 2.66 -1.15 -0.52; Nb -2.08 1.93 0.85; Nb -1.06 -0.73 -2.67; Nb 0.51 1.10 2.75; Nb -0.67 -2.49 1.61; Nb -1.28 2.20 -1.96; Ni 1.78 -1.66 2.25"}, "host_atoms_displaced_over_1_Å_at_the_start": {"Nb": 1, "Ni": 6}, "rise_in_the_cell's_pressure_on_insertion_GPa": 3.98, "estimated_change_at_a_relaxed_volume_eV": {"solution_energy": -0.31, "barrier": -0.14}, "at_the_top": {"neighbours": {"Nb": {"count": 6, "shortest_Å": 2.75, "mean_Å": 2.99}, "Ni": {"count": 6, "shortest_Å": 2.42, "mean_Å": 2.69}}, "charge_e": -0.27, "volume_Å³": 20.3, "moment_μB": 0.0, "atoms_near": "Ni -1.43 0.98 -1.69; Ni 1.32 -1.33 1.70; Ni -0.61 -1.98 -1.54; Ni -2.08 0.26 1.66; Nb 2.35 -0.78 -1.20; Nb 0.06 1.65 2.21; Nb -1.39 -2.18 1.16; Nb 0.26 2.87 -0.67; Ni 2.46 1.57 -0.48; Ni 0.81 1.38 -2.54; Nb -2.97 -0.79 -0.96; Ni -0.51 -0.87 3.12; Nb -2.55 2.32 0.27"}, "moving_most_across_the_top": "Ni, 2.4 Å from the guest", "at_the_end": {"neighbours": {"Nb": {"count": 5, "shortest_Å": 2.71, "mean_Å": 2.99}, "Ni": {"count": 6, "shortest_Å": 2.43, "mean_Å": 2.64}}, "charge_e": -0.19, "volume_Å³": 20.3, "moment_μB": 0.0}, "jump_Å": 2.38, "neighbours_left_behind": 6, "other_atoms_that_moved_over_1_Å": ["Ni 2.8", "Ni 2.7", "Ni 2.3", "Nb 1.2"], "band": [[0.0, 0.0], [0.1, 0.46], [0.5, 0.96], [0.8, 1.54], [0.7, 1.88], [0.7, 1.83], [0.9, 1.99], [1.3, 1.64], [1.7, 1.38], [2.1, 1.5], [2.4, 1.34]], "band's_warnings": ["neb_end_point"], "other_bands'_tops_eV": ["2.82", "3.15", "3.29", "3.09 (unfinished)", "3.60 (unfinished)", "3.64 (unfinished)"], "moved_with_spin": false, "rise_in_the_cell's_pressure_from_start_to_top_GPa": 0.8}}, {"cell": 1, "solution_energy_eV": {"r²SCAN": 1.73, "PBEsol": 1.61, "RPBE": 1.81}, "barrier_eV": {"r²SCAN": 1.33, "PBEsol": 1.37, "RPBE": 1.2}, "top_over_the_element_eV": {"r²SCAN": 3.06, "PBEsol": 2.98, "RPBE": 3.01}, "end_over_start_eV": {"r²SCAN": 0.16, "PBEsol": 0.09, "RPBE": -0.03}, "log10_of_the_hop's_rate_per_s": {"100 °C": {"r²SCAN": -5.1, "PBEsol": -5.6, "RPBE": -3.3, "spread": 2.3}, "400 °C": {"r²SCAN": 3.2, "PBEsol": 2.9, "RPBE": 4.2, "spread": 1.3}}, "in_r²SCAN": {"start's_distance_from_the_void_Å": 0.5, "at_the_start": {"neighbours": {"Nb": {"count": 6, "shortest_Å": 2.87, "mean_Å": 3.08}, "Ni": {"count": 6, "shortest_Å": 2.4, "mean_Å": 2.5}}, "charge_e": -0.21, "volume_Å³": 19.4, "moment_μB": 0.0}, "host_atoms_displaced_over_1_Å_at_the_start": {}, "rise_in_the_cell's_pressure_on_insertion_GPa": 3.84, "estimated_change_at_a_relaxed_volume_eV": {"solution_energy": -0.29, "barrier": -0.09}, "at_the_top": {"neighbours": {"Nb": {"count": 6, "shortest_Å": 2.95, "mean_Å": 3.14}, "Ni": {"count": 7, "shortest_Å": 2.42, "mean_Å": 2.6}}, "charge_e": -0.1, "volume_Å³": 19.7, "moment_μB": 0.0}, "moving_most_across_the_top": "Ni, 2.4 Å from the guest", "at_the_end": {"neighbours": {"Nb": {"count": 6, "shortest_Å": 2.83, "mean_Å": 3.03}, "Ni": {"count": 7, "shortest_Å": 2.51, "mean_Å": 2.76}}, "charge_e": -0.16, "volume_Å³": 20.6, "moment_μB": 0.0}, "jump_Å": 2.01, "neighbours_left_behind": 5, "other_atoms_that_moved_over_1_Å": ["Ni 2.7", "Ni 1.0"], "band": [[0.0, 0.0], [0.1, 0.12], [0.2, 0.35], [0.2, 0.88], [0.2, 1.3], [0.5, 1.15], [0.9, 1.0], [1.5, 0.51], [1.9, 0.15], [2.0, 0.03]], "other_bands'_tops_eV": ["1.30", "1.52", "1.57 (unfinished)", "1.76 (unfinished)", "1.87 (unfinished)"], "moved_with_spin": false, "rise_in_the_cell's_pressure_from_start_to_top_GPa": 0.56}}, {"cell": 2, "took_the_site_of_a_host_atom": "Nb", "solution_energy_eV": {"r²SCAN": 2.37, "PBEsol": 2.19, "RPBE": 2.19}, "barrier_eV": {"r²SCAN": 1.38, "PBEsol": 1.45, "RPBE": 1.35}, "top_over_the_element_eV": {"r²SCAN": 3.75, "PBEsol": 3.65, "RPBE": 3.54}, "end_over_start_eV": {"r²SCAN": 0.72, "PBEsol": 0.7, "RPBE": 0.68}, "log10_of_the_hop's_rate_per_s": {"100 °C": {"r²SCAN": -5.8, "PBEsol": -6.7, "RPBE": -5.4, "spread": 1.3}, "400 °C": {"r²SCAN": 2.8, "PBEsol": 2.3, "RPBE": 3.0, "spread": 0.7}}, "in_r²SCAN": {"start's_distance_from_the_void_Å": 1.4, "at_the_start": {"neighbours": {"Nb": {"count": 6, "shortest_Å": 2.76, "mean_Å": 2.85}, "Ni": {"count": 6, "shortest_Å": 2.57, "mean_Å": 2.77}}, "charge_e": -0.49, "volume_Å³": 20.8, "moment_μB": 0.0, "atoms_near": "Ni -1.86 -0.67 -1.64; Ni -2.08 -1.32 0.87; Ni 2.41 -0.22 -1.16; Nb 2.22 0.52 1.55; Nb -2.28 1.66 0.00; Nb 0.08 -2.77 -0.58; Ni -0.07 2.45 1.42; Nb 1.15 2.41 -0.97; Ni 2.15 -1.80 0.79; Nb -0.05 -1.53 2.50; Nb 0.35 -0.10 -2.92; Ni -1.46 0.56 2.54; Ni -1.33 1.66 -2.56"}, "host_atoms_displaced_over_1_Å_at_the_start": {"Nb": 1, "Ni": 2}, "rise_in_the_cell's_pressure_on_insertion_GPa": 3.91, "estimated_change_at_a_relaxed_volume_eV": {"solution_energy": -0.31, "barrier": -0.11}, "at_the_top": {"neighbours": {"Nb": {"count": 7, "shortest_Å": 2.72, "mean_Å": 3.09}, "Ni": {"count": 5, "shortest_Å": 2.44, "mean_Å": 2.68}}, "charge_e": -0.28, "volume_Å³": 21.2, "moment_μB": 0.0}, "moving_most_across_the_top": "the guest", "at_the_end": {"neighbours": {"Nb": {"count": 5, "shortest_Å": 2.64, "mean_Å": 3.0}, "Ni": {"count": 7, "shortest_Å": 2.48, "mean_Å": 2.65}}, "charge_e": -0.17, "volume_Å³": 19.5, "moment_μB": 0.0}, "jump_Å": 2.46, "neighbours_left_behind": 6, "other_atoms_that_moved_over_1_Å": ["Nb 2.0", "Nb 2.0", "Ni 1.8", "Ni 1.7", "Ni 1.4", "Ni 1.2", "Ni 1.1", "Ni 1.0"], "band": [[0.0, 0.0], [0.0, 0.14], [0.1, 0.28], [0.3, 0.3], [0.5, 0.77], [0.7, 1.17], [1.0, 1.29], [1.4, 1.27], [1.6, 1.18], [2.0, 0.99], [2.5, 0.67]], "other_bands'_tops_eV": ["1.29", "2.42", "1.81 (unfinished)", "2.41 (unfinished)"], "moved_with_spin": false, "rise_in_the_cell's_pressure_from_start_to_top_GPa": 0.63}}, {"cell": 2, "took_the_site_of_a_host_atom": "Nb", "solution_energy_eV": {"r²SCAN": 3.17, "PBEsol": 2.9, "RPBE": 2.81}, "barrier_eV": {"r²SCAN": 0.58, "PBEsol": 0.77, "RPBE": 0.63}, "top_over_the_element_eV": {"r²SCAN": 3.75, "PBEsol": 3.66, "RPBE": 3.44}, "end_over_start_eV": {"r²SCAN": -1.0, "PBEsol": -0.94, "RPBE": -0.85}, "log10_of_the_hop's_rate_per_s": {"100 °C": {"r²SCAN": 5.1, "PBEsol": 2.5, "RPBE": 4.4, "spread": 2.6}, "400 °C": {"r²SCAN": 8.8, "PBEsol": 7.4, "RPBE": 8.4, "spread": 1.4}}, "in_r²SCAN": {"start's_distance_from_the_void_Å": 1.5, "at_the_start": {"neighbours": {"Nb": {"count": 6, "shortest_Å": 2.81, "mean_Å": 3.05}, "Ni": {"count": 5, "shortest_Å": 2.51, "mean_Å": 2.68}}, "charge_e": -0.23, "volume_Å³": 21.5, "moment_μB": 0.0}, "host_atoms_displaced_over_1_Å_at_the_start": {"Nb": 1, "Ni": 1}, "rise_in_the_cell's_pressure_on_insertion_GPa": 4.12, "estimated_change_at_a_relaxed_volume_eV": {"solution_energy": -0.34, "barrier": -0.15}, "at_the_top": {"neighbours": {"Nb": {"count": 4, "shortest_Å": 2.76, "mean_Å": 2.86}, "Ni": {"count": 7, "shortest_Å": 2.5, "mean_Å": 2.74}}, "charge_e": -0.22, "volume_Å³": 20.9, "moment_μB": 0.0, "atoms_near": "Ni 0.71 -1.45 1.91; Ni 1.35 0.99 -1.92; Ni -1.83 -1.72 0.88; Nb -0.52 -1.22 -2.42; Nb -1.38 0.31 2.42; Ni -1.16 1.29 -2.21; Ni -2.24 1.78 0.07; Ni 2.59 -1.17 0.58; Ni -2.64 -0.38 -1.17; Nb 2.51 1.39 0.53; Nb 0.07 2.94 -0.33; Ni 0.14 2.47 2.10; Ni 0.02 -3.28 0.12"}, "moving_most_across_the_top": "the guest", "at_the_end": {"neighbours": {"Nb": {"count": 4, "shortest_Å": 2.85, "mean_Å": 3.05}, "Ni": {"count": 10, "shortest_Å": 2.52, "mean_Å": 2.79}}, "charge_e": 0.0, "volume_Å³": 20.1, "moment_μB": 0.0}, "jump_Å": 2.63, "neighbours_left_behind": 6, "other_atoms_that_moved_over_1_Å": ["Nb 2.5", "Ni 2.4", "Nb 2.2", "Ni 1.8", "Ni 1.7"], "band": [[0.0, 0.0], [0.7, 0.39], [1.0, 0.54], [1.5], [2.2, 0.43], [2.6, -0.09], [2.6, -0.8]], "other_bands'_tops_eV": ["0.74", "0.85", "0.98 (unfinished)", "1.09 (unfinished)", "2.86 (unfinished)"], "moved_with_spin": false, "rise_in_the_cell's_pressure_from_start_to_top_GPa": 0.8}}, {"cell": 3, "took_the_site_of_a_host_atom": "Nb", "solution_energy_eV": {"r²SCAN": 0.94, "PBEsol": 0.69, "RPBE": 0.8}, "barrier_eV": {"r²SCAN": 1.98, "PBEsol": 2.12, "RPBE": 1.94}, "top_over_the_element_eV": {"r²SCAN": 2.92, "PBEsol": 2.81, "RPBE": 2.74}, "end_over_start_eV": {"r²SCAN": 1.65, "PBEsol": 1.71, "RPBE": 1.63}, "log10_of_the_hop's_rate_per_s": {"100 °C": {"r²SCAN": -13.8, "PBEsol": -15.7, "RPBE": -13.3, "spread": 2.4}, "400 °C": {"r²SCAN": -1.7, "PBEsol": -2.7, "RPBE": -1.4, "spread": 1.3}}, "in_r²SCAN": {"start's_distance_from_the_void_Å": 2.0, "at_the_start": {"neighbours": {"Nb": {"count": 4, "shortest_Å": 3.04, "mean_Å": 3.11}, "Ni": {"count": 8, "shortest_Å": 2.56, "mean_Å": 2.83}}, "charge_e": 0.07, "volume_Å³": 21.4, "moment_μB": 0.0}, "host_atoms_displaced_over_1_Å_at_the_start": {"Nb": 1, "Ni": 3}, "rise_in_the_cell's_pressure_on_insertion_GPa": 3.84, "estimated_change_at_a_relaxed_volume_eV": {"solution_energy": -0.3, "barrier": -0.13}, "at_the_top": {"neighbours": {"Nb": {"count": 6, "shortest_Å": 2.9, "mean_Å": 3.17}, "Ni": {"count": 6, "shortest_Å": 2.41, "mean_Å": 2.69}}, "charge_e": -0.01, "volume_Å³": 21.3, "moment_μB": 0.0, "atoms_near": "Ni -0.89 -2.08 0.83; Ni 1.62 1.38 -1.46; Ni -0.43 0.25 -2.56; Ni -1.05 1.72 1.73; Ni 2.70 -0.38 -0.09; Nb -0.47 2.80 -0.63; Nb 1.73 -1.89 1.70; Nb 1.44 2.23 1.59; Nb -1.12 -2.29 -1.77; Ni -2.89 -0.41 -1.22; Ni -2.93 -0.75 1.39; Nb -2.99 1.52 0.43; Nb -0.72 -0.95 3.26; Ni 1.87 0.20 2.92; Ni 0.93 -3.47 -0.14"}, "moving_most_across_the_top": "Ni, 2.7 Å from the guest", "at_the_end": {"neighbours": {"Nb": {"count": 7, "shortest_Å": 2.83, "mean_Å": 3.18}, "Ni": {"count": 5, "shortest_Å": 2.45, "mean_Å": 2.75}}, "charge_e": -0.15, "volume_Å³": 22.2, "moment_μB": 0.0}, "jump_Å": 2.99, "neighbours_left_behind": 7, "other_atoms_that_moved_over_1_Å": ["Ni 2.2", "Ni 2.2", "Ni 2.2", "Ni 1.8", "Ni 1.7", "Nb 1.3"], "band": [[0.0, 0.0], [0.4, 0.06], [0.8, 0.71], [1.2, 1.06], [1.4, 1.47], [1.8, 1.11], [2.3, 1.62], [2.8, 1.98], [2.9, 1.48], [2.9, 1.82], [3.0, 1.63]], "band's_warnings": ["neb_end_point"], "other_bands'_tops_eV": ["2.52 (unfinished)", "2.95 (unfinished)"], "moved_with_spin": false, "rise_in_the_cell's_pressure_from_start_to_top_GPa": 0.75}}, {"cell": 3, "took_the_site_of_a_host_atom": "Ni", "doubts": ["Some of these results are doubtful; see the notes after them."], "solution_energy_eV": {"r²SCAN": 1.91, "PBEsol": 1.86, "RPBE": 1.93}, "barrier_eV": {"r²SCAN": 0.71, "PBEsol": 0.78, "RPBE": 0.77}, "top_over_the_element_eV": {"r²SCAN": 2.62, "PBEsol": 2.64, "RPBE": 2.7}, "end_over_start_eV": {"r²SCAN": 0.79, "PBEsol": 0.68, "RPBE": 0.66}, "log10_of_the_hop's_rate_per_s": {"100 °C": {"r²SCAN": 3.3, "PBEsol": 2.3, "RPBE": 2.5, "spread": 1.0}, "400 °C": {"r²SCAN": 7.8, "PBEsol": 7.3, "RPBE": 7.4, "spread": 0.5}}, "in_r²SCAN": {"start's_distance_from_the_void_Å": 1.6, "at_the_start": {"neighbours": {"Nb": {"count": 6, "shortest_Å": 2.82, "mean_Å": 3.0}, "Ni": {"count": 6, "shortest_Å": 2.49, "mean_Å": 2.72}}, "charge_e": -0.27, "volume_Å³": 21.0, "moment_μB": 0.0, "atoms_near": "Ni 0.64 -1.94 1.43; Ni -0.74 2.43 -0.22; Ni -1.70 -0.30 1.93; Nb 1.50 1.90 -1.44; Nb 2.29 -1.32 -1.03; Ni -1.00 1.24 -2.40; Ni 0.12 -2.79 -0.75; Ni 0.40 0.18 2.88; Nb -2.26 -1.57 -0.98; Nb -2.88 0.99 -0.12; Nb 1.16 2.37 1.71; Nb 0.41 -0.97 -3.07; Ni 3.04 0.72 0.99; Ni -1.78 -2.60 1.22"}, "host_atoms_displaced_over_1_Å_at_the_start": {"Ni": 1}, "rise_in_the_cell's_pressure_on_insertion_GPa": 4.07, "estimated_change_at_a_relaxed_volume_eV": {"solution_energy": -0.34, "barrier": -0.09}, "at_the_top": {"neighbours": {"Nb": {"count": 6, "shortest_Å": 2.77, "mean_Å": 2.98}, "Ni": {"count": 5, "shortest_Å": 2.52, "mean_Å": 2.6}}, "charge_e": -0.33, "volume_Å³": 20.7, "moment_μB": 0.0}, "moving_most_across_the_top": "Ni, 2.6 Å from the guest", "at_the_end": {"neighbours": {"Nb": {"count": 6, "shortest_Å": 2.71, "mean_Å": 2.87}, "Ni": {"count": 4, "shortest_Å": 2.47, "mean_Å": 2.71}}, "charge_e": -0.44, "volume_Å³": 21.8, "moment_μB": 0.0}, "jump_Å": 2.5, "neighbours_left_behind": 7, "other_atoms_that_moved_over_1_Å": ["Ni 2.4", "Nb 2.2", "Ni 1.5", "Ni 1.2", "Ni 1.0"], "band": [[0.0, 0.0], [0.2, 0.13], [0.5, 0.33], [0.8, 0.44], [0.9], [1.2, 0.61], [1.4, 0.34], [1.3, 0.21], [1.4, 0.4], [1.9, 0.64], [2.5, 0.78]], "band's_warnings": ["neb_end_point"], "other_bands'_tops_eV": ["1.36", "2.49 (unfinished)", "3.98 (unfinished)"], "moved_with_spin": false, "rise_in_the_cell's_pressure_from_start_to_top_GPa": 0.5}, "notes_on_the_results": {"doubts": ["The end lies under 0.05 eV below the top, on the band or in the single points, so the guest may fall straight back."]}}], "run_times": ["a search for paths on the learned potential PET-MAD-S 1.6 (101 atoms): 3,269 s on 16 vCPUs (Intel Xeon).", "r²SCAN relaxations and elastic bands in our DFT code, for a guest in a void, 12 runs (101 atoms): 32 to 108 s each on one H100.", "searches for saddles and their ends with a learned potential, and not DFT, 6 runs (101 atoms): 7 to 57 s each on one shared H100.", "searches for lower electronic states, and single points in r²SCAN, PBEsol and RPBE, in our DFT code, 6 runs (101 atoms): 113 to 137 s each on one H100.", "r²SCAN relaxation of an element's crystal in our DFT code (2 atoms): 18 s on 8 vCPUs (AMD EPYC).", "PBEsol relaxation of an element's crystal in our DFT code (2 atoms): 12 s on 8 vCPUs (AMD EPYC).", "RPBE relaxation of an element's crystal in our DFT code (2 atoms): 13 s on 8 vCPUs (AMD EPYC).", "searches for lower electronic states, and single points in r²SCAN, PBEsol and RPBE, in our DFT code, 3 runs (100 atoms): 40 to 52 s each on one H200."]}